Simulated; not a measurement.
{"property": "adsorption energy", "adsorbate": "Si(OEt)4", "adsorbate_name": "tetraethoxysilane", "adsorbate_formula": "C8H20O4Si", "surface": "Ir(111), with a quarter layer of O in fcc hollows (2×2)", "series": ["Adsorption of the compounds SiX4 on Ir(111), with a quarter layer of O in fcc hollows (2×2), changing the ligands", "Adsorption of Si(OEt)4 on metals with adsorbed O, changing the metal, with its usual cover of O"], "definition": "The energy of the slab with one adsorbate, less those of the relaxed clean slab and the free adsorbate, so that a negative one means binding. It has no zero-point, thermal or spin–orbit term.", "method": "Plane-wave PAW DFT, with a dipole correction and Gaussian smearing of 0.2 eV, extrapolated to none. r²SCAN+rVV10 relaxed the slabs at a cutoff of 570 eV with a shifted 2×2 mesh, and their energies are single points with a shifted 3×3 mesh. rev-vdW-DF2 and vdW-DF2 each relaxed the lowest structure and its references again, with no search of its own (so a looser form may be lower in it) and with the slab scaled to its own lattice, at 510 eV (570 for vdW-DF2). The free adsorbate is in a box, at Γ with 0.01 eV of smearing, relaxed from a conformer that the learned potential OrbMol chose. The DFT code's cutoffs are the middle of a smooth edge, and its single points have its search for lower electronic states. The slab's runs have no spin.", "slab": "The slab was cut from the bulk crystal, with 4 atomic layers. The lowest 2 are held at the bulk's places. Its cell has 64 Ir and 4 O, and one adsorbate on one side, which is 0.98 per nm².", "search": "The learned potential PET-MAD with D3 and another learned potential proposed poses from 240 starts and 48 further moves. DFT took a few steps in 11 trials, and went on to relax 5. The search was for the whole molecule, and didn't look for its reactions, whose products may lie much lower. Starts were put in contact, so a barrier may lie between the gas and a structure here.", "known_errors": "This sort of face wasn't checked against measurements. On others r²SCAN+rVV10 mostly bound small adsorbates too strongly, with mean errors of 23% for atoms, radicals and CO on bare metals, 31% for other molecules there and 41% on bare conducting compounds. Against the RPA on its own structures, on Cu, Ru, Mo and TiN, r²SCAN+rVV10 bound molecules more strongly by 0.42 eV on average (44%, in 38 cases), and atoms and radicals by 0.45 eV (12%, in 17). rev-vdW-DF2 did so by 21% and 13%. In 70 random cases, two searches that were at least as thorough as this one differed by over 0.05 eV in five (by up to 1.2 eV, or about 50%), and in a sixth only one of them found a minimum with the molecule whole. So a lower structure is missed in a few per cent or more. In 25 cases, 1.3 to 2 times the area moved the energy by 0.02 eV on average (1%), and 0.19 at most. On ten metallic faces two more held layers moved CO's and O's energies by 0.06 eV on average (2%), and by 0.13 at most. ", "adsorption_energy_eV": {"r²SCAN+rVV10": -1.52, "rev-vdW-DF2": -1.2, "vdW-DF2": -0.99}, "agreement": "The 3 functionals agree on the sign. They span 0.53 eV, or 35% of r²SCAN+rVV10's value.", "lower_product_from_another_start": {"about": "So in r²SCAN+rVV10 the whole adsorbate is at best metastable. The barrier to this wasn't calculated and may be high, and other products may lie lower.", "binding": "It is split into C6H15O3Si (bonded to the surface's Ir and O) and C2H5O (bonded to the surface's Ir). Within the adsorbate 1 Si–O bond opened. Within the slab 3 Ir–O bonds opened and 1 Ir–O bond formed.", "energy_from_the_same_zero_eV": {"r²SCAN+rVV10": -1.68, "rev-vdW-DF2": -1.29, "vdW-DF2": -0.72}}, "log10_of_the_desorption_rate_per_s": {"about": "Only an estimate, which takes the binding energy for the barrier. Its prefactor of 1e16 per second is assumed, and could be off by two or three powers of ten. Each 0.1 eV of error in the energy is about another, and r²SCAN+rVV10 mostly binds too strongly, so the true rate is probably higher, and may lie outside the range. A reaction may come first.", "150 °C": {"r²SCAN+rVV10": -2, "range_over_the_functionals": [-2, 4]}, "300 °C": {"r²SCAN+rVV10": 3, "range_over_the_functionals": [3, 7]}}, "in_r²SCAN+rVV10": {"geometry": {"about": "A bond here is a distance within 0.4 Å of the sum of two covalent radii, or 0.3 Å with H, and a partial one within about 0.7 Å.", "binding": "Its H is near enough to the surface's Ir for a long or partial bond.", "bonds_to_the_surface": {"adsorbate H (which had bonds to 1 C) to surface Ir": {"ang": [2.06], "bond_index_ICOBI": [0.07]}}, "height_of_its_lowest_O_over_the_outermost_O_ang": 1.74, "its_most_changed_bonds_free_and_adsorbed_ang": {"C–H": [[1.094, 1.142], [1.092, 1.136], [1.092, 1.13], [1.094, 1.096]], "C–O": [[1.427, 1.403], [1.427, 1.404], [1.427, 1.411], [1.427, 1.428]]}, "largest_move_in_the_slab_but_for_H_ang": {"Ir": 0.03}, "shortest_distance_to_its_periodic_images_ang": 2.6}, "parts_of_the_energy_eV": {"straining_the_slab": 0.02, "straining_the_adsorbate": 0.27, "between_its_periodic_images_without_the_slab": -0.05, "joining_the_two_in_those_shapes": -1.76}, "rVV10's_term_within_the_whole_eV": -1.04, "bader_charges_e": {"net_on_the_adsorbate's_atoms": 0.18, "at_its_closest_bonds_before_and_after": {"adsorbate H (which had bonds to 1 C)": [-0.01, -0.04], "surface Ir": [-0.06, -0.05]}}, "dipole_of_the_free_adsorbate_debye": 0.01, "work_function_clean_and_covered_eV": [5.76, 4.41], "d_band_centre_of_the_clean_site_from_the_fermi_level_eV": {"Ir": -2.27}, "other_relaxed_structures": [{"binding": "Its Si is bonded to 1 O of the surface; 2 of its O are each bonded to 1 Ir of the surface; 1 of its H is bonded to 1 Ir of the surface. Within the slab 2 Ir–O bonds opened.", "closest_bonds": ["adsorbate Si (which had bonds to 4 O) to surface O (which had bonds to 3 Ir), 1.62 Å", "adsorbate O (which had bonds to 1 C and 1 Si) to surface Ir, 2.10 Å"], "energy_from_the_same_zero_eV": -1.47}, {"binding": "1 of its H is bonded to 1 Ir of the surface.", "closest_bonds": ["adsorbate H (which had bonds to 1 C) to surface Ir, 2.01 Å"], "energy_from_the_same_zero_eV": -1.46}], "structure": {"about": "In Å, from the slab's nearest atom, with z along the outward normal.", "cell_ang": [[10.844, 0.0, 0.0], [-5.422, 9.391, 0.0], [0.0, 0.0, 32.0]], "adsorbate": ["Si 2.82 -1.48 3.90", "C 3.67 -5.26 3.72", "C 2.83 -4.12 3.22", "O 3.48 -2.89 3.44", "H 3.80 -5.21 4.80", "H 4.66 -5.23 3.25", "H 3.20 -6.21 3.46", "H 1.82 -4.12 3.65", "H 2.67 -4.24 2.11", "C 0.68 0.93 3.83", "C 0.40 -0.37 3.11", "O 1.50 -1.24 3.00", "H -0.20 1.58 3.76", "H 0.89 0.74 4.89", "H 1.53 1.44 3.38", "H -0.45 -0.91 3.53", "H 0.09 -0.12 2.05", "C 4.22 -2.32 6.74", "C 3.20 -1.21 6.56", "O 2.33 -1.45 5.45", "H 3.72 -3.28 6.87", "H 4.88 -2.39 5.88", "H 4.82 -2.13 7.63", "H 2.55 -1.14 7.44", "H 3.70 -0.25 6.42", "C 6.18 0.58 3.81", "C 5.24 -0.39 3.14", "O 3.97 -0.34 3.74", "H 6.32 0.31 4.86", "H 7.15 0.56 3.30", "H 5.78 1.59 3.75", "H 5.13 -0.08 2.05", "H 5.62 -1.42 3.11"], "nearest_atoms_of_the_slab": ["Ir 0.00 0.00 0.00", "Ir 5.42 0.00 0.01", "Ir 2.71 -4.69 0.00", "O 2.71 1.56 1.26", "O 8.14 1.56 1.27", "O 5.43 -3.13 1.25", "O 0.00 -3.13 1.26", "Ir 1.41 -2.31 0.04", "Ir 4.00 -2.31 0.05", "Ir 2.71 -0.07 0.04", "Ir 5.43 -4.76 0.05", "Ir 4.12 2.38 0.06", "Ir -1.42 -2.32 0.06", "Ir 0.00 -4.77 0.06", "Ir 6.84 -2.32 0.05", "Ir 1.30 2.38 0.06", "Ir -2.71 -0.07 0.06", "Ir -1.30 2.38 0.06", "Ir 6.72 2.38 0.06"]}}, "as_the_other_functionals_relaxed_it": {"rev-vdW-DF2": {"lattice_longer_by_percent": 0.6, "distance_from_its_H_to_Ir_ang": 2.16}, "vdW-DF2": {"lattice_longer_by_percent": 4.0, "binding": "No atom of it is within bonding distance of the surface, and it has no ordinary hydrogen bond.", "distance_from_its_H_to_Ir_ang": 2.51}}, "orbital_levels_from_the_vacuum_eV": {"about": "An empty level within 1.2 eV of the vacuum is left out.", "r²SCAN+rVV10": {"free_adsorbate": {"highest_filled": -6.66}}}, "runs_below": "They are those on the slab with its adsorbate, and any that ran out of memory. The references' had like inputs, and are left out with their warnings. The first steps were stopped after six on purpose, which the DFT code can call a failure.", "run_times": ["run in the DFT code that needed more memory: 47 s on 8 vCPUs (AMD EPYC).", "relaxations with a learned potential, and not DFT (101 atoms): 24 s on one shared H100.", "search for poses with the learned potential PET-MAD-S 1.6.0 and D3 (101 atoms): 1,731 s on 16 vCPUs (AMD EPYC).", "r²SCAN+rVV10 first steps from several poses in the DFT code, 4 runs (101 atoms): 323 to 1,181 s each on 8 vCPUs (AMD EPYC).", "r²SCAN+rVV10 relaxation, 5 runs (101 atoms): 703 to 1,686 s each on 8 vCPUs (AMD EPYC, Intel Xeon).", "r²SCAN+rVV10 single point, 4 runs (101 atoms): 223 to 811 s each on 16 vCPUs (AMD EPYC, Intel Xeon).", "rev-vdW-DF2 relaxation, 2 runs (101 atoms): 1,257 to 1,286 s each on 8 vCPUs (Intel Xeon).", "rev-vdW-DF2 single point, 2 runs (101 atoms): 82 to 87 s each on 16 vCPUs (Intel Xeon).", "vdW-DF2 relaxation, 2 runs (101 atoms): 679 to 1,362 s each on 8 vCPUs (AMD EPYC).", "vdW-DF2 single point, 2 runs (101 atoms): 77 to 166 s each on 16 vCPUs (AMD EPYC, Intel Xeon)."]}